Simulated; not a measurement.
{"step": "CH3NCH2* + O* → CH3NCH* + OH*", "face": "W(110)", "about": "Part of a network of reactions for the thermal atomic layer deposition of W on itself. The slab was cut from the crystal at rev-vdW-DF2's lattice (a = 3.172 Å), and is 6.7 Å thick, with its lowest 50% of atoms held. In rev-vdW-DF2's tests of this slab with Cl, CO and an adatom, a finer k-mesh than the energies' moved an energy of adsorption by up to 0.04 eV (2.1%), a wider cell (where the site was the same) by 0.010 eV (0.5%), and more held layers by 0.02 eV (0.8%), where the percentages are of those energies' mean size.", "method": "Plane-wave PAW DFT in our DFT code. rev-vdW-DF2 made the structures and vibrations, from starts that learned potentials proposed, and r²SCAN+rVV10, optB88-vdW and RPBE are single points on those structures. optB88-vdW is close kin to rev-vdW-DF2, so their agreement shows little, and RPBE has no dispersion, so it binds large fragments too weakly. A star marks what is adsorbed. Each fragment is alone in its cell on a clean face, where a film that grows is crowded and rough. Energies are electronic, with no zero-point energy unless they say so. The slab is W64, with its lowest 32 atoms held, in a cell of 1.14 nm² by 22.5 Å, with a dipole correction. Its k-mesh is 3×3 for structures and 3×3 for energies, which are extrapolated from a Gaussian smearing of 0.2 eV. Each energy had a search for lower electronic states. rev-vdW-DF2's also tested for a magnet, and the other methods have spin only where it found one. Wavenumbers are with the slab held still, so by the reduced mass the stretch of a bond to one of its atoms is too low, by up to about half where that atom is much the lighter. Reactants and products are each at their lowest found, and apart, from runs that aren't among those timed here. Atoms count as bonded within 1.22 times the sum of their covalent radii plus 0.1 Å, and hollows of different stacking aren't told apart.", "search": "The learned potential PET-MAD began 18 scans and 40 guesses with the bonds half made, and refined the lowest, which it also tried at 24 other places. Another learned potential climbed from 32 copies of the lowest tops. DFT tried 4 of the lowest paths, and a lower one may exist. Moves between sites and conformers are taken to be faster than the step. One calculator jumped between all these structures, which is the likely cause of any warning on its trajectory's energy.", "known_errors": ["Against 15 barriers of small molecules on Ru, Rh, Ir and NiAl, derived from measurements (three are those of functionals that match molecular beams, one of them RPBE), the mean absolute error was 0.41 eV (46% of the mean size) in rev-vdW-DF2, 0.50 (55%) in r²SCAN+rVV10, 0.35 (39%) in optB88-vdW and 0.16 (18%) in RPBE. On average rev-vdW-DF2 put the 7 from the gas 0.56 eV (77%) too low, the 5 splittings on the surface 0.29 eV (31%) too low and the 3 recombinations 0.28 eV (22%) too high. In rev-vdW-DF2, 29 differences between them of over 0.2 eV (0.87 on average) were 58% off, and 86% had the right sign. So rev-vdW-DF2 missed our pass mark (0.2 eV and 25%, with differences under 50% off and 85% right in sign). RPBE met it. Trends between faces are barely tested. No measured case had a halogen, a precursor or a large ligand, or was on Mo or a silicide.", "A random 162 steps were searched again on PET-MAD alone, about three times as hard and from another seed. In rev-vdW-DF2 its top was over 0.1 eV lower (about 14% of a typical barrier) in 24, and that much higher in 11. Only 10 of the lower ones were converged saddles that lead to the products, and those were at most 0.5 eV lower.", "As a test of the program alone, VASP made r²SCAN+rVV10 single points on the same structures for 1099 steps of smaller fragments without spin. Its barriers differed from our DFT code's by a mean 0.004 eV (0.6% of their mean size), and by at most 0.03."], "outcome": "The top is a saddle that was converged on DFT's forces, with a negative curvature along its mode. DFT relaxations from its two sides gave the structures before and after it. Those could stop at 0.05 eV/Å, so either may be a shelf and no true minimum.", "top_above_the_reactants_eV": {"rev-vdW-DF2": 1.55, "r²SCAN+rVV10": 1.63, "optB88-vdW": 1.61, "RPBE": 1.61, "range": "0.08 eV, 5% of their mean size (0.08 eV without RPBE)"}, "reaction_energy_eV": {"rev-vdW-DF2": 0.58, "r²SCAN+rVV10": 0.51, "optB88-vdW": 0.63, "RPBE": 0.62, "range": "0.12 eV, 21% of their mean size (0.12 eV without RPBE)", "signs": "agree"}, "rates": {"about": "By transition-state theory, at kT/h over the highest in free energy of the top and the two sides, with no tunnelling, diffusion or count of equivalent paths. Where two fragments meet, a constant is per site, and is to be multiplied by both coverages. The adsorbate's atoms vibrate harmonically on a rigid slab, with imaginary modes and those under 50 cm⁻¹ raised to that, which understates the entropy of what is loosely bound.", "°C": [200, 300, 400], "forward": {"rev-vdW-DF2_zero_point_change_to_the_top_eV": -0.1, "rev-vdW-DF2_prefactor_over_the_top_at_300_°C_per_s": "6.5e+12", "log10_rate_constant_per_s": {"rev-vdW-DF2": [-2.7, 0.0, 2.0], "r²SCAN+rVV10": [-3.5, -0.6, 1.4], "optB88-vdW": [-3.3, -0.4, 1.6], "RPBE": [-3.4, -0.5, 1.5], "range": [0.8, 0.6, 0.6], "range_without_RPBE": [0.8, 0.6, 0.6]}}, "backward": {"rev-vdW-DF2_zero_point_change_to_the_top_eV": -0.11, "rev-vdW-DF2_prefactor_over_the_top_at_300_°C_per_s": "2.0e+12", "log10_rate_constant_per_s": {"rev-vdW-DF2": [3.2, 4.8, 5.9], "r²SCAN+rVV10": [1.6, 3.5, 4.8], "optB88-vdW": [3.1, 4.7, 5.8], "RPBE": [2.9, 4.6, 5.7], "range": [1.6, 1.3, 1.1], "range_without_RPBE": [1.6, 1.3, 1.1]}}}, "in_rev-vdW-DF2": {"apart": {"CH3NCH2*": "C to 3 W; H to 1 W; N to 2 W", "O*": "O to 3 W", "CH3NCH*": "C to 3 W; N to 3 W", "OH*": "O to 3 W"}, "along_the_path": {"before": {"eV_against_the_top_on_the_structures_mesh": -1.12, "parting_C1–H2_Å": 1.11, "forming_H2–O9_Å": 2.44, "bonded": "C to 2 W; N to 2 W; O to 3 W"}, "top": {"eV_against_the_top_on_the_structures_mesh": 0.0, "parting_C1–H2_Å": 1.56, "forming_H2–O9_Å": 1.22, "bonded": "C to 3 W; H to 1 W; N to 2 W; O to 3 W"}, "after": {"eV_against_the_top_on_the_structures_mesh": -0.5, "parting_C1–H2_Å": 2.85, "forming_H2–O9_Å": 0.97, "bonded": "C to 3 W; N to 2 W; O to 3 W"}}, "at_the_top": {"bonds_to_the_slab_Å": {"C1–W(s)": [2.21, 2.41, 2.46], "H2–W(s)": [1.98], "N4–W(s)": [2.06, 2.23], "O9–W(s)": [2.07, 2.22, 2.22]}, "own_bonds_Å": {"C1–H3": 1.1, "C1–N4": 1.47, "N4–C5": 1.47, "C5–H6": 1.1, "C5–H7": 1.1, "C5–H8": 1.1, "H2–O9": 1.22}, "bader_charge_e": -1.83, "bader_charges_e": {"C1": -0.41, "H2": 0.37, "H3": 0.05, "N4": -1.12, "C5": 0.32, "H6": 0.03, "H7": 0.02, "H8": 0.02, "O9": -1.12}, "work_function_eV": {"clean": 5.02, "with_it": 4.42}, "d_band_centre_of_the_bonded_atoms_when_clean_eV": 0.0, "largest_move_of_a_slab_atom_Å": 0.18, "wavenumbers_cm-1": "1364i 128 156 205 265 289 310 367 416 511 537 582 730 802 1034 1070 1097 1121 1185 1388 1422 1433 1522 2912 2946 2978 3010", "structure_Å": "C1 0.00 0.00 1.64; H2 -1.50 -0.39 1.85; H3 0.57 -0.33 2.52; N4 -0.44 1.40 1.72; C5 -0.43 2.03 3.05; H6 -0.66 3.10 2.93; H7 0.56 1.92 3.51; H8 -1.19 1.57 3.69; O9 -2.58 -0.09 1.38; W(s) -1.10 -1.04 0.02; W(s) 0.76 1.66 0.07; W(s) 1.62 -0.92 0.04; W(s) -2.02 1.69 0.17; W(s) -3.90 -0.96 0.05"}}, "run_times": ["a search for a fragment's poses with the learned potential PET-MAD (72 atoms): 265 s on 16 vCPUs (Intel Xeon).", "a search for a step's saddles with the learned potential PET-MAD (73 atoms): 1,097 s on 16 vCPUs (Intel Xeon).", "rev-vdW-DF2 search for a saddle and its ends in our DFT code, with the learned potential PET-MAD choosing the steps, 2 runs (73 atoms): 759 to 993 s each on 16 vCPUs (AMD EPYC, Intel Xeon).", "rev-vdW-DF2 relaxation of a slab in our DFT code (64 atoms): 78 s on 16 vCPUs (Intel Xeon).", "rev-vdW-DF2 single point on a slab in our DFT code, with a search for lower electronic states, 3 runs (64 to 73 atoms): 35 to 820 s each on 16 vCPUs (AMD EPYC, Intel Xeon).", "r²SCAN+rVV10 single point on a slab in our DFT code, with a search for lower electronic states, 2 runs (64 to 73 atoms): 126 to 196 s each on 16 vCPUs (AMD EPYC, Intel Xeon).", "optB88-vdW single point on a slab in our DFT code, with a search for lower electronic states, 2 runs (64 to 73 atoms): 53 to 75 s each on 16 vCPUs (AMD EPYC).", "RPBE single point on a slab in our DFT code, with a search for lower electronic states, 2 runs (64 to 73 atoms): 36 s each on 16 vCPUs (AMD EPYC).", "searches for saddles and their ends with a learned potential, and not DFT (73 atoms): 11 s on one shared H100.", "rev-vdW-DF2 force constants of an adsorbate by finite differences in our DFT code, 2 runs (73 atoms): 725 to 1,311 s each on 16 vCPUs (Intel Xeon)."]}